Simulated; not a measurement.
{"formula": "Ba2CoZn4", "space_group": "I4/mmm", "property": "altermagnetism and spin splitting", "method": {"name": "r²SCAN", "program": "dft", "known_error": "Its classing of a given order agreed with a second analysis for all 137 antiferromagnets in our tests, so it is as sure as the calculated order and structure."}, "notes": ["In the calculated order, spins are opposed in all of the Co–Co pairs at 4.76 Å and in none at 6.73 Å. The real crystal's pattern can be another.", "The remaining notes are on the crystal's structure and ground state.", "r²SCAN puts the magnetic metals Cr, Fe and Co too low in energy beside many of their compounds, so one that has been made can seem unstable, most of all where that element is among its competing phases.", "r²SCAN can give a metal moments that are too large, or that the real one lacks, and can choose the wrong order."], "structure": {"cell": {"a": 4.759, "c": 16.882}, "sites": [["Ba", "4e", 0, 0, 0.3535], ["Co", "2a", 0, 0, 0], ["Zn", "4c", 0, 0.5, 0], ["Zn", "4e", 0, 0, 0.1337]], "relaxed_in": "r²SCAN", "starting_structure": "a calculated one from the Alexandria database"}, "values": {"is_altermagnet": false, "largest_spin_moment_within_a_sphere_μB": 1.14}, "ground_state": {"method": "r²SCAN", "program": "dft", "energy_above_hull_meV_per_atom": 135, "magnetic_order": "antiferromagnetic"}, "notes_on_the_results": {"notes": ["It isn't an altermagnet, since a translation takes one spin's atoms to the other's, which makes the two spins' bands the same at every k-point. None of the orders that were searched is one."]}}